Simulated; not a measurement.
{"formula": "ScRhPt6", "space_group": "P4/mmm", "property": "electric field gradients and quadrupole couplings", "method": {"name": "r²SCAN", "program": "dft", "known_error": "These runs use the DFT code's usual PAW data, as the ground state did."}, "notes": ["The gradients are for atoms at rest. Vzz is the tensor's principal value of largest size. A coupling is the size of eQVzz/h, for the isotope's tabulated quadrupole moment Q (Stone, IAEA, INDC(NDS)-0833, 2021). A site's number counts its element's sites in the structure's order.", "Spin–orbit coupling is left out, which can move the gradients at and beside Pt. In our tests it moved some heavy elements' by next to nothing, and Bi's in Bi₂Se₃ by over half.", "The gradients are those of the magnetic state, whose order, uneven filling of the orbitals or slight distortion can give a site a gradient or an asymmetry that the structure's symmetry forbids. Where it makes a site's atoms differ, the largest is given. An NQR line leaves out the hyperfine field of that order, which would split it.", "The remaining notes are on the crystal's structure and ground state.", "The magnetic orders were compared without spin–orbit coupling, which is strong on Rh, and can change which is lowest.", "r²SCAN can give a metal moments that are too large, or that the real one lacks, and can choose the wrong order."], "caution": "Some of these results are doubtful; see the notes after them.", "structure": {"cell": {"a": 5.564, "c": 3.988}, "sites": [["Sc", "1a", 0, 0, 0], ["Rh", "1c", 0.5, 0.5, 0], ["Pt", "2f", 0, 0.5, 0], ["Pt", "4k", 0.2529, 0.2529, 0.5]], "relaxed_in": "r²SCAN", "starting_structure": "a calculated one from the Alexandria database"}, "values": {"sites": {"Sc": {"Vzz_1e21_V_per_m2": -0.65, "asymmetry": 0.0, "isotope": "45Sc", "quadrupole_coupling_size_MHz": 3.45, "highest_NQR_line_MHz": 0.739}, "Rh": {"Vzz_1e21_V_per_m2": 2.2, "asymmetry": 0.0}, "Pt1": {"Vzz_1e21_V_per_m2": 11.5, "asymmetry": 0.17, "Vzz_axis": "at right angles to c (towards a neighbouring Sc)"}, "Pt2": {"Vzz_1e21_V_per_m2": 1.75, "asymmetry": 0.24, "Vzz_axis": "at right angles to c"}}}, "ground_state": {"method": "r²SCAN", "program": "dft", "energy_above_hull_meV_per_atom": 47, "magnetic_order": "ferromagnetic"}, "notes_on_the_results": {"notes": ["By Löwdin's projections in the DFT code, Pt1's d orbitals hold 8.95 electrons, and dxy + dx²−y² − (dxz + dyz)/2 − dz² is −0.06, with z along the axis of Vzz; Pt2's d orbitals hold 8.96 electrons, and dxy + dx²−y² − (dxz + dyz)/2 − dz² is −0.03, with z along the axis of Vzz. These counts move charge from anions to cations, so they compare only between sites with like neighbours, and to about 0.03 electron. A positive imbalance makes Vzz more positive, but uneven p orbitals, which aren't counted, often outweigh it.", "The gradient at Pt1 and Pt2 is what is left of large parts that cancel.", "At Sc and Rh, a coarser mesh of k-points may change the gradient by up to a quarter, or by 0.04 × 10²¹ V/m² where it is small.", "We haven't compared a gradient at Pt1 and Pt2 with measurement, so the known error doesn't cover it."]}, "run_times": {"this_property": ["r²SCAN single point with electric field gradients (8 atoms, 3,146 k-points, spin-polarised): 57 s on 16 vCPUs (Intel Xeon).", "r²SCAN single point with electric field gradients on a coarser k-mesh as a check (8 atoms, 1,408 k-points, spin-polarised): 1.8 min on 4 vCPUs (Intel Xeon).", "r²SCAN single point (8 atoms, 700 k-points, spin-polarised): 1.8 min on 4 vCPUs (Intel Xeon).", "Together these used 29 vCPU-minutes."]}}